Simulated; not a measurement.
{"material": "amorphous Ni₆₉Co₂₅P₆", "nominal_atomic_percent": {"Co": 25.0, "Ni": 69.0, "P": 6.0}, "how_its_cells_were_made": "The learned potential PET-OMat-S 1.0 cooled 6 melts of about 99 atoms (starting temperature 1700 to 1800 K) at 20 to 170 K/ps, with its pressure corrected to DFT's, to 45% of their starting temperature, and then to 300 K in a few ps. VASP, in r²SCAN at one k-point, with collinear spin from a ferromagnetic start, then relaxed each glass's atoms and volume at 0 K. So fast a quench leaves more disorder than a real glass has, and the composition may really crystallise or unmix.", "cell": "Number 2 of 3. One cell's values scatter about the glass's.", "atoms_in_the_cell": {"Co": 24, "Ni": 67, "P": 6}, "structure": {"method": "A learned potential's quench, relaxed in r²SCAN by VASP.", "cubic_cell_side_angstrom": 10.177, "positions_angstrom": {"Co": [[1.92, 0.21, 1.77], [9.68, 1.31, 4.34], [6.71, 8.78, 5.2], [8.21, 6.82, 4.94], [6.0, 7.98, 0.74], [4.68, 4.39, 5.6], [10.0, 2.29, 1.84], [3.79, 2.29, 6.71], [8.24, 3.72, 7.92], [1.78, 4.14, 9.59], [9.53, 4.75, 1.86], [0.77, 8.16, 7.5], [5.91, 6.23, 4.51], [4.81, 7.13, 2.57], [5.43, 9.36, 3.4], [1.84, 2.24, 8.11], [10.16, 3.57, 3.77], [4.23, 6.42, 6.6], [2.38, 0.91, 5.52], [0.38, 4.15, 7.61], [3.29, 6.38, 4.4], [3.38, 0.18, 3.61], [3.01, 7.71, 8.09], [2.5, 8.15, 2.75]], "Ni": [[4.41, 4.53, 3.17], [2.9, 10.12, 7.58], [2.33, 4.2, 4.68], [2.76, 4.3, 7.16], [3.0, 0.92, 9.83], [6.61, 6.96, 6.8], [9.94, 5.11, 5.5], [7.83, 3.99, 0.5], [1.01, 9.69, 3.84], [6.2, 2.67, 6.61], [7.67, 7.72, 8.86], [6.66, 9.84, 9.53], [9.04, 0.26, 2.32], [8.4, 8.86, 0.73], [9.62, 5.18, 9.63], [5.6, 4.79, 7.83], [5.27, 1.29, 0.36], [7.53, 1.43, 8.18], [7.25, 4.83, 6.03], [7.85, 2.66, 2.61], [9.73, 1.76, 7.43], [5.41, 1.48, 2.86], [0.94, 2.74, 5.79], [3.91, 2.48, 4.33], [8.74, 8.36, 6.59], [3.74, 4.53, 0.84], [4.89, 8.88, 6.94], [2.54, 8.59, 5.61], [1.06, 5.85, 3.54], [5.78, 5.46, 0.12], [8.49, 2.89, 5.55], [1.88, 8.89, 9.91], [6.59, 5.4, 2.34], [3.96, 3.05, 9.06], [5.12, 0.98, 8.1], [9.94, 7.64, 9.65], [6.74, 10.13, 1.71], [3.56, 7.2, 0.43], [1.33, 6.2, 8.65], [1.69, 1.96, 3.48], [9.34, 6.95, 2.81], [7.97, 1.51, 0.39], [3.49, 2.27, 1.8], [8.05, 6.49, 0.8], [6.27, 3.01, 9.25], [0.1, 0.47, 0.21], [7.2, 7.84, 2.83], [9.13, 6.2, 7.46], [9.85, 2.79, 9.62], [8.86, 9.1, 4.22], [4.13, 9.52, 1.45], [9.01, 9.74, 8.57], [1.69, 3.99, 2.05], [0.34, 10.01, 6.12], [5.75, 3.34, 1.46], [1.07, 6.29, 1.0], [5.29, 7.16, 8.74], [0.36, 8.59, 1.65], [7.28, 0.78, 4.01], [8.12, 0.49, 6.11], [6.28, 3.28, 4.26], [3.59, 5.54, 8.9], [0.37, 7.63, 4.96], [4.37, 9.21, 9.35], [1.75, 6.24, 6.27], [8.18, 4.79, 3.85], [5.17, 0.7, 5.4]], "P": [[2.88, 5.93, 2.22], [6.94, 9.36, 7.44], [1.62, 2.28, 0.59], [0.91, 0.17, 8.34], [7.43, 5.56, 8.87], [4.54, 8.1, 4.92]]}}, "density": {"method": "The volume that VASP's r²SCAN gave after the learned potential's quench.", "known_error": "Against 31 measured amorphous metals it was 3% high on average, and its root-mean-square error in a change was 9%.", "g_per_cm3": 8.72}}